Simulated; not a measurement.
{"formula": "V4NiGeC2", "space_group": "P-6m2", "property": "relaxed structure and formation energy", "method": {"name": "r²SCAN", "program": "dft", "known_error": "On alloys and other crystals with few anions or none in our tests, it missed measured formation enthalpies by 0.05 eV per atom and volumes by 1.5% on average. Its competing phases and elements may have used any of our builds. Put on one zero, their energies agreed within 0.13 meV per atom in nine of ten, but about one magnetic run in fifty ended in another state."}, "notes": ["A learned potential took the relaxation's first steps, and DFT finished it. No distortion of lower symmetry was looked for, except any that an order of spins or orbitals brings, so the crystal may be unstable against one.", "The hull is built from a list of measured and predicted phases of these elements, in the same method. Most of those were relaxed by a learned potential and then loosely by DFT, which in a few left the potential's cell as it was.", "In our tests the cohesive energies of 22 transition metals missed by 0.4 eV per atom on average, and a compound carries its elements' errors in proportion.", "The states at the Fermi level are averaged over about 0.1 eV.", "A label such as V1 counts that element's sites, in the structure's order.", "Our list of phases has no other structure of this formula, so none was compared."], "structure": {"cell": {"a": 2.917, "c": 12.214}, "sites": [["V", "2g", 0, 0, 0.3362], ["V", "2h", "1/3", "2/3", 0.1557], ["Ni", "1a", 0, 0, 0], ["Ge", "1d", "1/3", "2/3", 0.5], ["C", "2i", "2/3", "1/3", 0.2447]], "relaxed_in": "r²SCAN", "before_relaxation": {"source": "a calculated one from the Open Quantum Materials Database", "space_group": "P-6m2", "cell": {"a": 2.927, "c": 12.317}, "sites": [["V", "2g", 0, 0, 0.3358], ["V", "2h", "1/3", "2/3", 0.1565], ["Ni", "1a", 0, 0, 0], ["Ge", "1d", "1/3", "2/3", 0.5], ["C", "2i", "2/3", "1/3", 0.245]]}}, "values": {"formation_energy_eV_per_atom": -0.429, "energy_above_hull_meV_per_atom": 108, "cohesive_energy_eV_per_atom": 5.73, "band_gap_eV": 0.0, "states_at_fermi_level_per_eV_per_atom": 0.5, "unenhanced_sommerfeld_coefficient_mJ_per_K2_per_mol_of_atoms": 1.19, "density_g_per_cm3": 6.62, "volume_Å3_per_atom": 11.25, "magnetic_order": "none", "dimensions_of_bonding": 3, "is_polar": false, "nearest_neighbours_Å": {"V–C": 2.0, "V–Ni": 2.54, "V–Ge": 2.61}, "neighbours": {"V1": "3 C at 2.02 Å, 3 Ge at 2.61 Å and 9 V (3 at 2.77 and 6 at 2.92 Å)", "V2": "3 C at 2.00 Å, 3 Ni at 2.54 Å and 9 V (3 at 2.77 and 6 at 2.92 Å)", "Ni": "6 V at 2.54 Å and 6 Ni at 2.92 Å [distorted anticuboctahedron]", "Ge": "6 V at 2.61 Å and 6 Ge at 2.92 Å [anticuboctahedron]", "C": "6 V (3 at 2.00 and 3 at 2.02 Å) [CV₆ octahedron, angles 87 to 93°]"}, "lowest_mixture_of_other_formulas": [{"formula": "VNiGe", "space_group": "Pnma", "share_of_atoms": 0.375, "formation_energy_eV_per_atom": -0.398, "structure_is_from": "the Materials Project"}, {"formula": "V6C5", "space_group": "P3_112", "share_of_atoms": 0.344, "formation_energy_eV_per_atom": -0.662, "structure_is_from": "the Materials Project"}, {"formula": "V2C", "space_group": "Pnma", "share_of_atoms": 0.281, "formation_energy_eV_per_atom": -0.572, "structure_is_by_analogy": true}], "energy_above_that_mixture_meV_per_atom": 108}, "notes_on_the_results": {"notes": ["Through its 3 C, each V shares edges with 3 V, and corners with 9 V (V–C–V 92 to 179°). That count leaves out Ni and Ge.", "The formation energy is relative to bcc V, ferromagnetic fcc Ni, diamond Ge and graphite.", "The V₂C in the mixture lies 9 meV per atom below a measured form, which is in space group Pbcn (COD 1533881).", "No lower state came from starting with parallel or opposed spins."]}, "run_times": {"relaxation_and_ground_state": ["The learned potential PET-OMat, first guess at the structure, which DFT may not use (8 atoms): 11 s on 4 vCPUs (AMD EPYC).", "r²SCAN single point, 13 runs: from 11 s (8 atoms, 432 k-points, light settings) to 41 s (16 atoms, 288 k-points, spin-polarised, light settings) on 4 vCPUs, summing to 4.5 min.", "r²SCAN single point, 3 runs (16 atoms, 288 k-points, spin-polarised, light settings): 18 to 20 s each on 16 vCPUs (AMD EPYC), summing to 57 s.", "r²SCAN relaxation (8 atoms, 507 k-points, 4 steps): 19 s on 4 vCPUs (AMD EPYC).", "r²SCAN single point with band energies (8 atoms, 784 k-points, bands at 216 k-points): 28 s on 4 vCPUs (Intel Xeon).", "Together these used 37 vCPU-minutes."]}}